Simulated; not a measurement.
{"formula": "KHo(CO3)2", "space_group": "C2/c", "property": "relaxed structure and formation energy", "method": {"name": "r²SCAN", "program": "our DFT code", "known_error": "On compounds of trivalent lanthanides with 4f in the core in our tests, it missed measured volumes by 1.5% and five formation enthalpies by 0.1 eV per atom on average. Its competing phases and elements may have used any of our builds. Put on one zero, their energies agreed within 0.13 meV per atom in nine of ten, but about one magnetic run in fifty ended in another state."}, "notes": ["A learned potential took the relaxation's first steps, and DFT finished it. No distortion of lower symmetry was looked for, except any that an order of spins or orbitals brings, so the crystal may be unstable against one.", "The hull is built from a list of measured and predicted phases of these elements, in the same method. Most of those were relaxed by a learned potential and then loosely by DFT, which in a few left the potential's cell as it was.", "A label such as O1 counts that element's sites, in the structure's order.", "Our list of phases has no other structure of this formula, so none was compared.", "Ho is calculated as trivalent, with its 4f electrons held in the core, so their moment and levels are left out. Its PAW file is pslibrary's, regenerated with an added f projector that was set by agreement with VASP.", "Holding 4f in the core leaves false steps in formation energy from one lanthanide to the next. In our tests against measurement, and relative to La₂O₃, the sesquioxides in plain r²SCAN are bound too weakly by 0.4 eV for each Pr, 0.25 for Nd and 0.1 for Sm, and too strongly by up to 0.1 for Tb to Er and 0.2 for Tm. Gd's and Lu's, with 4f in the valence, are 0.15 and 0.2 too weak on that scale. The steps are smaller in alloys. The energy above the hull mostly cancels these steps. A frozen 4f shell overstates the lanthanides' contraction. In our r²SCAN tests against measured cells, insulators' volumes were typically 2% too large with Pr or Nd and 1 to 2% too small with Dy to Tm, against 0.5% too large with Y, La or Lu.", "The gap in r²SCAN is usually too narrow, but the 4f levels that are left out, above all Pr's and Tb's, can really lie inside a wide gap, and make the real one narrower still."], "values": {"formation_energy_eV_per_atom": -2.339, "energy_above_hull_meV_per_atom": 0, "band_gap_eV": 4.99, "gap_is_direct": true, "least_direct_gap_eV": 4.99, "density_g_per_cm3": 4.19, "volume_Å3_per_atom": 12.83, "magnetic_order_without_4f_moments": "none", "dimensions_of_bonding": 3, "is_polar": false, "nearest_neighbours_Å": {"C–O": 1.26, "Ho–O": 2.26, "K–O": 2.77}, "neighbours": {"K": "10 O at 2.77 to 3.27 Å [2 more O at 3.69 Å]", "Ho": "8 O at 2.26 to 2.45 Å", "C": "3 O (1 at 1.26, 1 at 1.28 and 1 at 1.31 Å)", "O1": "1 C at 1.31 Å, 2 Ho at 2.30 and 2.45 Å and 1 K at 2.85 Å", "O2": "1 C at 1.26 Å, 1 Ho at 2.26 Å and 2 K at 3.01 and 3.27 Å", "O3": "1 C at 1.28 Å, 1 Ho at 2.37 Å and 2 K at 2.77 and 2.78 Å"}, "shortest_distances_of_other_pairs_Å": {"K–C": 3.07, "Ho–Ho": 3.87}, "lowest_mixture_of_other_formulas": [{"formula": "Ho2(CO3)3", "space_group": "I2_13", "share_of_atoms": 0.7, "formation_energy_eV_per_atom": -2.452, "structure_is_by_analogy": true}, {"formula": "K2CO3", "space_group": "P2_1/c", "share_of_atoms": 0.3, "formation_energy_eV_per_atom": -1.914, "structure_is_from": "the Materials Project"}], "energy_above_that_mixture_meV_per_atom": -49}, "structure": {"cell": {"a": 8.352, "b": 9.504, "c": 6.882, "beta": 110.04}, "sites": [["K", "4e", 0, 0.1221, 0.25], ["Ho", "4e", 0, 0.5928, 0.25], ["C", "8f", 0.2304, 0.3747, 0.2533], ["O", "8f", 0.0835, 0.3824, 0.1033], ["O", "8f", 0.1742, 0.2315, 0.7264], ["O", "8f", 0.2329, 0.0221, 0.6193]], "relaxed_in": "r²SCAN", "before_relaxation": {"source": "a calculated one from the Materials Project", "space_group": "C2/c", "cell": {"a": 8.312, "b": 9.537, "c": 6.857, "beta": 109.7}, "sites": [["K", "4e", 0, 0.1215, 0.25], ["Ho", "4e", 0, 0.5926, 0.25], ["C", "8f", 0.2301, 0.3734, 0.2534], ["O", "8f", 0.0829, 0.3819, 0.1028], ["O", "8f", 0.1752, 0.2338, 0.7256], ["O", "8f", 0.2325, 0.0231, 0.6188]]}}, "notes_on_the_results": {"notes": ["Through its 8 O, Ho shares edges with 2 Ho and 2 C, and corners with 4 C. Through its 3 O, C shares an edge with 1 Ho, and corners with 2 Ho. That count leaves out K.", "The formation energy is relative to bcc K, hcp Ho (taken without spin, though weak 5d moments would lower that metal by about 20 meV per atom in r²SCAN with 4f frozen), graphite and O₂ molecules.", "The relaxed crystal is itself among the listed phases, one from the Materials Project, and the Materials Project or the COD lists a sample in its space group.", "No moments survive from a start with parallel spins.", "The band gap is direct, at the zone-boundary point k = (0, 1, 0). Here k is in the reciprocal axes of the conventional cell."]}, "run_times": {"relaxation_and_ground_state": ["The learned potential PET-OMat, first guess at the structure, which DFT may not use (20 atoms): 10 s on 4 vCPUs (AMD EPYC).", "Our DFT code, r²SCAN single point (20 atoms, 45 k-points, spin-polarised): 21 s on 4 vCPUs (AMD EPYC).", "Our DFT code, r²SCAN single point (20 atoms, 160 k-points): 8 s on 16 vCPUs (AMD EPYC).", "Our DFT code, r²SCAN relaxation (20 atoms, 45 k-points, 7 steps): 10 s on 16 vCPUs (AMD EPYC).", "Our DFT code, r²SCAN single point with band energies, 2 runs (20 atoms, 45 k-points): 7 s (bands at 28 k-points) and 10 s (bands at 89 k-points) on 16 vCPUs (AMD EPYC).", "Our DFT code, r²SCAN single point with band energies (20 atoms, 45 k-points, bands at 22 k-points): 12 s on 4 vCPUs (AMD EPYC).", "Together these used 12 vCPU-minutes."]}}